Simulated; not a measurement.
{"formula": "C15H10Cl2N4O2", "space_group": "P-1", "property": "Bader charges", "method": {"name": "r²SCAN+rVV10, with Bader's analysis of the density", "program": "our DFT code", "known_error": "In our tests on over 100 crystals, our DFT code's and VASP's mean charges of an element differed by 0.01 e in the median, and by about 0.3 e at most, in perchlorates, where our DFT code's match a calculation with all the electrons."}, "notes": ["Sites are numbered by element in the order of the structure's list, and are given only where an element's atoms differ by 0.05 e or more.", "A Bader charge is not an oxidation state: in a salt it's usually smaller, and in an alloy it also counts how the atoms share the space.", "Our own script averages the atoms' charges, and gives any maximum of the density on a bond between two like atoms of a non-metal or metalloid to those atoms.", "The remaining notes are on the crystal's structure and ground state.", "In a crystal of molecules, the gap in r²SCAN+rVV10 was typically 35 to 45% narrower than by G₀W₀ in our tests."], "structure": {"cell": {"a": 6.793, "b": 7.708, "c": 14.227, "alpha": 101.37, "beta": 101.31, "gamma": 91.09}, "sites": [["C", "2i", 0.042, 0.1622, 0.1164], ["C", "2i", 0.1773, 0.1986, 0.2067], ["C", "2i", 0.1901, 0.2236, 0.3782], ["C", "2i", 0.2107, 0.4065, 0.4056], ["C", "2i", 0.2159, 0.1144, 0.4459], ["C", "2i", 0.2578, 0.4856, 0.505], ["C", "2i", 0.262, 0.1965, 0.544], ["C", "2i", 0.2665, 0.2963, 0.0495], ["C", "2i", 0.2751, 0.683, 0.5362], ["C", "2i", 0.2827, 0.3794, 0.5745], ["C", "2i", 0.3008, 0.7711, 0.209], ["C", "2i", 0.3477, 0.0622, 0.7753], ["C", "2i", 0.352, 0.822, 0.128], ["C", "2i", 0.3987, 0.325, 0.1397], ["C", "2i", 0.4019, 0.1219, 0.6966], ["H", "2i", 0.1021, 0.9089, 0.8925], ["H", "2i", 0.1278, 0.7372, 0.5198], ["H", "2i", 0.189, 0.4886, 0.3512], ["H", "2i", 0.1968, 0.9717, 0.4229], ["H", "2i", 0.2031, -0.0083, 0.7652], ["H", "2i", 0.2489, 0.7957, 0.0576], ["H", "2i", 0.3049, 0.3383, 0.9868], ["H", "2i", 0.3176, 0.4402, 0.6516], ["H", "2i", 0.3355, 0.724, 0.6145], ["H", "2i", 0.3732, 0.7413, 0.4969], ["O", "2i", 0.1226, 0.1378, 0.2811], ["O", "2i", 0.2682, 0.0866, 0.6109], ["N", "2i", 0.0878, 0.2129, 0.0393], ["N", "2i", 0.3567, 0.2795, 0.2183], ["N", "2i", 0.4208, 0.7963, 0.2959], ["N", "2i", 0.4701, 0.0923, 0.8623], ["Cl", "2i", 0.0629, 0.6709, 0.1978], ["Cl", "2i", 0.3625, 0.5769, 0.85]], "relaxed_in": "r²SCAN+rVV10", "starting_structure": "a measured one from the Crystallography Open Database"}, "values": {"mean_charges_e": {"C": 0.48, "H": 0.08, "O": -1.2, "N": -1.28, "Cl": -0.23}, "charges_of_unlike_sites_e": {"C1": 0.63, "C2": 1.17, "C3": 0.41, "C4": 0.01, "C5": 0.04, "C6": 0.02, "C7": 0.42, "C8": 0.64, "C9": -0.01, "C10": 0.0, "C11": 0.7, "C12": 0.63, "C13": 0.6, "C14": 0.71, "C15": 1.18, "H1": 0.1, "H2": 0.04, "H3": 0.08, "H4": 0.11, "H5": 0.11, "H6": 0.13, "H7": 0.1, "H8": 0.07, "H9": 0.03, "H10": 0.04}, "mean_basin_volumes_Å3": {"C": 9.1, "H": 6.3, "O": 14.0, "N": 15.9, "Cl": 30.7}}, "ground_state": {"method": "r²SCAN+rVV10", "program": "our DFT code", "energy_above_hull_meV_per_atom": 355, "magnetic_order": "none"}, "notes_on_the_results": {"notes": ["The remaining notes are on the crystal's structure and ground state.", "Its volume ends 5% smaller than in the measured structure from which it began. The calculation leaves out thermal and zero-point expansion."]}, "run_times": {"this_property": ["Our DFT code, r²SCAN+rVV10 single point with Bader charges (66 atoms, 72 k-points): 59 s on 16 vCPUs (Intel Xeon)."]}}